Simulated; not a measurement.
{"formula": "NaNb3O8", "space_group": "Pmmn", "property": "band gap", "method": {"name": "HSE06, without phonons or spin–orbit coupling, but for the values that name the coupling", "program": "dft"}, "notes": ["Coordinates of k are in the reciprocal axes of the conventional cell.", "The remaining notes are on the crystal's structure and ground state.", "A real form can lie above another if it is made at high pressure or temperature. DFT can also misrank two forms, as r²SCAN puts rutile above anatase, and hcp Co above bcc."], "values": {"band_gap_eV": 4.14, "gap_type": "indirect", "valence_top_at": "zone-boundary point k = (0.5, 0.5, 0.5)", "conduction_bottom_at": "zone-boundary point k = (0, 0, 0.5)", "least_direct_gap_eV": 4.31, "least_direct_gap_at": "Γ", "band_gap_with_spin_orbit_eV": 4.14}, "structure": {"origin_choice": 2, "cell": {"a": 3.78, "b": 8.802, "c": 10.251}, "sites": [["Na", "2a", 0.25, 0.25, 0.0693], ["Nb", "2b", 0.25, 0.75, 0.4813], ["Nb", "4e", 0.25, 0.0564, 0.7501], ["O", "2a", 0.25, 0.25, 0.577], ["O", "2a", 0.25, 0.25, 0.8441], ["O", "4e", 0.25, 0.578, 0.8758], ["O", "4e", 0.25, 0.5895, 0.3038], ["O", "4e", 0.25, 0.5924, 0.5943]], "relaxed_in": "r²SCAN", "starting_structure": "a calculated one from the Materials Project"}, "ground_state": {"method": "r²SCAN", "program": "dft", "energy_above_hull_meV_per_atom": 23, "band_gap_eV": 3.13, "magnetic_order": "none"}, "notes_on_the_results": {"notes": ["Spin–orbit coupling doesn't change the gap in r²SCAN on this structure, and so is taken not to change HSE06's.", "The remaining notes are on the crystal's structure and ground state.", "The crystal lies 23 meV per atom above another structure of this formula, one built by analogy with a form of LiNb₃O₈, in space group P2_1/c."], "on_the_method": {"known_error": "In our tests on 35 oxides of early transition metals to which it gave over 4 eV, HSE06's gap was always wider than the measured one, mostly an edge of absorption, by 1.0 eV on average."}}, "run_times": {"this_property": ["HSE06 single point with band energies (24 atoms, 20 k-points, bands at 6 k-points): 28 s on 16 vCPUs (AMD EPYC).", "r²SCAN+SOC single point with band energies (24 atoms, 36 k-points, with a search for the band edges over many further k-points): 21 s on 16 vCPUs (AMD EPYC).", "Together these used 13 vCPU-minutes.", "Of these, the runs added for a study of the band edges with spin–orbit coupling (methods run: r²SCAN+SOC) used 5.6 vCPU-minutes.", "A calculation may also rest on runs that weren't added for it."]}}